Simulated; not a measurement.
{"fragment": "cyclo[C(CH3)(O)CHCHCHCH]", "formula": "C6H7O", "face": "Rh(211)", "about": "Part of a network of reactions for the thermal atomic layer deposition of Rh on itself. The slab was cut from the crystal at rev-vdW-DF2's lattice (a = 3.811 Å), and is 8.4 Å thick, with its lowest 50% of atoms held. It has (111) terraces three atoms wide, between (100) steps. In rev-vdW-DF2's tests of this slab with Cl, CO and an adatom, a finer k-mesh than the energies' moved an energy of adsorption by up to 0.02 eV (1.3%), a wider cell (where the site was the same) by 0.006 eV (0.4%), and more held layers by 0.03 eV (1.7%), where the percentages are of those energies' mean size. The clean slab has no moment in rev-vdW-DF2, but r²SCAN+rVV10 has a magnetic state that is 2 meV an atom lower, which isn't used.", "method": "Plane-wave PAW DFT. rev-vdW-DF2 made the structures and vibrations, from starts that learned potentials proposed, and r²SCAN+rVV10, optB88-vdW and RPBE are single points on those structures. optB88-vdW is close kin to rev-vdW-DF2, so their agreement shows little, and RPBE has no dispersion, so it binds large fragments too weakly. A star marks what is adsorbed. Each fragment is alone in its cell on a clean face, where a film that grows is crowded and rough. Energies are electronic, with no zero-point energy unless they say so. The slab is Rh72, with its lowest 36 atoms held, in a cell of 1.07 nm² by 25 Å, with a dipole correction. Its k-mesh is 2×2 shifted for structures and 3×3 for energies, which are extrapolated from a Gaussian smearing of 0.2 eV. Each energy had a search for lower electronic states. rev-vdW-DF2's also tested for a magnet, and the other methods have spin only where it found one. Free molecules and solids were relaxed in rev-vdW-DF2 too, in cells and meshes of their own, and each method has one cutoff for them and the slab. Atoms count as bonded within 1.22 times the sum of their covalent radii plus 0.1 Å, and hollows of different stacking aren't told apart. Wavenumbers are with the slab held still, so by the reduced mass the stretch of a bond to one of its atoms is too low, by up to about half where that atom is much the lighter.", "search": "The learned potential PET-MAD relaxed 112 starts, which were made by docking it at random sites. It then tried 96 changes to the lowest. Another learned potential relaxed 144 more starts. DFT relaxed 5 of the proposed structures.", "known_errors": ["Against 9 binding energies of H, O and small molecules on Ru, Rh and Ir, derived from measurements, the mean absolute error was 0.33 eV (29% of the mean size) in rev-vdW-DF2, 0.49 (43%) in r²SCAN+rVV10, 0.33 (29%) in optB88-vdW and 0.29 (25%) in RPBE. In rev-vdW-DF2, all of them were too strong. RPBE's error is mostly that of NH₃ and two alkanes, which it binds too weakly or not at all. In rev-vdW-DF2, 7 differences between them of over 0.2 eV (0.61 on average) were 25% off, and 100% had the right sign. So rev-vdW-DF2 missed our pass mark (0.2 eV and 25%, with differences under 50% off and 85% right in sign). Trends between faces are barely tested. No measured case had a halogen, a precursor or a large ligand, or was on Mo or a compound.", "A random 75 early fragments were searched again, about three times as hard and from another seed. In rev-vdW-DF2 that found a state over 0.1 eV lower (3% of a mean formation energy) in 6 of them, by at most 0.8 eV. The larger ones among them had had about 50 to 65 starts on PET-MAD, where later ones have 112."], "first_starts_that_became_something_else_on_PET-MAD": {"CH3C(O)CHCHCHCH*": 12, "cyclo[C(CH3)(O)CHCCHCH]* + H*": 4, "cyclo[C(CH3)(O)CCHCHCH]* + H*": 3, "[CH3][C]12[CH][CH][CH][CH]1[O]2*": 2, "others": 2}, "formation_energy_eV": {"reaction": "6 CH4(g) + H2O(g) → cyclo[C(CH3)(O)CHCHCHCH]* + 9.5 H2(g)", "rev-vdW-DF2": 4.87, "r²SCAN+rVV10": 5.41, "optB88-vdW": 4.88, "RPBE": 7.45, "range": "2.58 eV, 46% of their mean size (0.54 eV without RPBE)", "signs": "agree"}, "in_rev-vdW-DF2": {"bonded": "O to 2 Rh; C to 1 Rh (×4)", "bonds_to_the_slab_Å": {"O6–Rh(s)": [2.04, 2.12], "C7–Rh(s)": [2.14], "C9–Rh(s)": [2.14], "C11–Rh(s)": [2.23], "C13–Rh(s)": [2.17]}, "own_bonds_Å": {"C1–C5": 1.52, "C5–O6": 1.46, "C5–C7": 1.54, "C7–C9": 1.47, "C9–C11": 1.47, "C5–C13": 1.53, "C11–C13": 1.42}, "bader_charge_e": -0.55, "bader_charges_e": {"C1": 0.02, "C5": 0.46, "O6": -0.89, "C7": -0.11, "C9": -0.09, "C11": -0.09, "C13": -0.1}, "work_function_eV": {"clean": 5.15, "with_it": 4.47}, "d_band_centre_of_the_bonded_atoms_when_clean_eV": -1.73, "largest_move_of_a_slab_atom_Å": 0.2, "wavenumbers_cm-1": "105 120 137 216 230 263 308 359 423 443 487 575 582 618 711 770 787 807 842 885 897 925 947 983 1027 1041 1111 1161 1208 1265 1307 1344 1356 1424 1433 2941 3007 3013 3018 3023 3026 3063", "poses_and_their_eV_above_it_on_the_structures_mesh": [["O to 2 Rh; C to 1 Rh (×4)", 0.0], ["O to 1 Rh; C to 1 Rh (×4)", 0.0], ["O to 3 Rh; C to 1 Rh (×4)", 0.13], ["O to 1 Rh; C to 1 Rh (×4)", 0.25], ["O to 2 Rh; C to 1 Rh (×3); C to 2 Rh; H to 1 Rh", 0.42]], "structure_Å": "C1 0.00 0.00 3.72; H2 -0.26 -0.92 4.26; H3 0.94 0.40 4.12; H4 -0.80 0.74 3.88; C5 0.15 -0.28 2.24; O6 0.57 0.95 1.57; C7 1.24 -1.30 1.86; H8 2.14 -1.34 2.49; C9 0.60 -2.55 1.42; H10 0.94 -3.53 1.78; C11 -0.84 -2.27 1.31; H12 -1.59 -3.06 1.29; C13 -1.10 -0.91 1.63; H14 -2.09 -0.56 1.94; Rh(s) -0.59 1.64 0.04; Rh(s) 1.63 -0.15 0.09; Rh(s) 1.20 -2.69 -0.64; Rh(s) -0.94 -1.01 -0.53"}, "run_times": ["a search for a fragment's poses with the learned potential PET-MAD (86 atoms): 508 s on 16 vCPUs (AMD EPYC).", "relaxations with a learned potential, and not DFT (86 atoms): 19 s on one shared H100.", "rev-vdW-DF2 relaxation of a slab, 6 runs (72 to 86 atoms): 34 to 269 s each on 16 vCPUs (AMD EPYC, Intel Xeon).", "rev-vdW-DF2 single point on a slab, with a search for lower electronic states, 4 runs (72 to 86 atoms): 25 to 701 s each on 16 vCPUs (AMD EPYC, Intel Xeon).", "r²SCAN+rVV10 single point on a slab, with a search for lower electronic states, 2 runs (72 to 86 atoms): 122 to 797 s each on 16 vCPUs (AMD EPYC, Intel Xeon).", "optB88-vdW single point on a slab, with a search for lower electronic states, 2 runs (72 to 86 atoms): 38 to 186 s each on 16 vCPUs (AMD EPYC, Intel Xeon).", "RPBE single point on a slab, with a search for lower electronic states, 2 runs (72 to 86 atoms): 29 to 53 s each on 16 vCPUs (AMD EPYC).", "rev-vdW-DF2 force constants of an adsorbate by finite differences in the DFT code, 3 runs (86 atoms): 606 to 1,607 s each on 16 vCPUs (AMD EPYC, Intel Xeon)."]}